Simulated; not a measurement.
{"material": "amorphous Ti₀.₆Zr₀.₄O₂ on monolayer MoTe₂", "family": "amorphous insulators on monolayer channels", "design": {"channel": "MoTe2", "host": "Ti", "guest": "Zr", "share": 0.4, "nitrogen": 0}, "what": "one periodic stack of amorphous Ti₀.₆Zr₀.₄O₂ and monolayer MoTe₂, with two interfaces", "formula": "Mo12Ti28Zr19H8O98Te24", "method": "A stack is periodic, with one perfect trigonal prismatic sheet of 12 formula units between the two faces of a film of the insulator. The film was melted and quenched alone by the learned potential PET-MAD, with every mass set to 25 u, and four hydrogens on each face, which extra anions balance (two H₂O in an oxide). Restraints kept it within 21 Å, the anions apart, and each hydrogen on an anion near its face. That potential, with D3's dispersion, laid the sheet on the film and set the stack's height. Then r²SCAN+rVV10 relaxed its atoms for up to about eight steps at Γ, and r²SCAN at one other k-point lined up the sheet and the film's middle by the potentials at their atoms. The insulator's edges are medians over 6 cells of the glass alone, which PET-MAD quenched and r²SCAN relaxed. They are from PBE0 with 1/ε∞ of exact exchange, in one snapshot of PET-MAD's zero-point and 300 K vibrations. The sheet is cut from the 2H crystal, as r²SCAN+rVV10 relaxes that. Its edges are the free sheet's in HSE06, each moved as spin–orbit coupling moves r²SCAN's. The code is our DFT code, but for the crystal, the spin–orbit shifts and the glass's ε∞, which are VASP's.", "check_against_measurements": {"summary": "This method failed its check, against 20 barriers for holes by photoemission on MoS₂ and WS₂ of one or more layers. A change of insulator was 1.31 eV off (root mean square), where 0.5 was allowed and predicting no change gives 1.28. The values were 1.0 eV off, and the worst, one each of TiO₂ and ZnO, 2.5 eV. Three changes of channel on silica were 0.95 eV off, against 0.57. Six conduction edges by internal photoemission were from 0.4 eV too low to 1.4 eV too high. These figures are from before hydrogen was tethered to the anions in the melt. The channel's gap, which the barrier for electrons subtracts, is unchecked, as are the density, the permittivity and the bonds.", "properties": {}}, "caveats": ["The barriers rest on the dipoles of the film's faces, which the potential and the assumed amount of hydrogen set, and the standard errors leave that out. The potential feels no long-range field, and nothing keeps a film unpolarised. So a stack's barriers are for the film's middle, between faces whose own can differ by 2 eV. An insulator that is grown on a sheet may meet it quite differently, and its screening of the sheet's gap isn't included.", "A stack has a gap if r²SCAN gives it over 0.3 eV at its one k-point. The others are averaged in, and the mean is unsound if they are the majority.", "By our own rule, a cell is partly crystallised if its cations' strongest Bragg peak is over half a perfect crystal's. Glassy ones have 0.15 to 0.4 of it, and some lie between.", "The hybrid's gaps of these glasses can miss those of real films by about 2 eV either way. Silica's is 9.9 eV against a measured 8.9 (Afanas'ev and Stesmans, 2000).", "The quick quench leaves defects in some films, such as molecules of water, or silicon with under four anions."], "this_stack": {"electron_barrier_ev": 0.321, "hole_barrier_ev": 3.272, "r2scan_gap_at_one_k_point_ev": 1.125}, "mean_of_all_stacks": {"electron_barrier_ev": 0.27, "hole_barrier_ev": 3.325, "percent_with_a_gap": 100.0}, "partly_crystallised": false, "strongest_bragg_peak_of_the_cations": 0.205, "closest_pair_across_without_hydrogen": {"atoms": "Te–O", "angstrom": 2.97}, "hydrogens_on_no_anion": 0, "oxygens_with_two_or_more_hydrogens": 0, "quench_ps": 14.7, "structure_from_learned_potential": {"lattice_angstrom": [[12.271, 0.0, 0.0], [-6.135, 10.627, 0.0], [0.0, 0.0, 23.974]], "sites_fractional": [["Mo", 0.1656, 0.6574, 0.0693], ["Te", 0.8319, 0.3247, 0.994], ["Te", 0.8319, 0.3222, 0.144], ["Mo", 0.3326, 0.9912, 0.0684], ["Te", 0.9984, 0.6564, 0.9942], ["Te", 0.999, 0.659, 0.1438], ["Mo", 0.1678, 0.1593, 0.0679], ["Te", 0.8308, 0.822, 0.994], ["Te", 0.8353, 0.8287, 0.1447], ["Mo", 0.3314, 0.489, 0.0717], ["Te", 0.9992, 0.1577, 0.9931], ["Te", 0.001, 0.1587, 0.1419], ["Mo", 0.4972, 0.8246, 0.0695], ["Te", 0.1678, 0.4908, 0.9945], ["Te", 0.1634, 0.4903, 0.1449], ["Mo", 0.4997, 0.3251, 0.0699], ["Te", 0.1653, 0.9908, 0.9933], ["Te", 0.1664, 0.9921, 0.1429], ["Mo", 0.6696, 0.6577, 0.0719], ["Te", 0.335, 0.3272, 0.9941], ["Te", 0.3323, 0.3221, 0.1457], ["Mo", 0.8321, 0.9911, 0.0681], ["Te", 0.5022, 0.6553, 0.9998], ["Te", 0.5001, 0.6593, 0.1455], ["Mo", 0.6647, 0.1575, 0.0681], ["Te", 0.3313, 0.8234, 0.9936], ["Te", 0.3317, 0.8252, 0.1441], ["Mo", 0.8323, 0.4906, 0.0698], ["Te", 0.4986, 0.1589, 0.9935], ["Te", 0.4991, 0.1567, 0.1436], ["Mo", 0.9988, 0.8248, 0.0687], ["Te", 0.6667, 0.4919, 0.9952], ["Te", 0.6666, 0.4892, 0.1461], ["Mo", 0.9996, 0.3248, 0.0685], ["Te", 0.6636, 0.9891, 0.9933], ["Te", 0.6646, 0.9915, 0.1423], ["O", 0.5144, 0.642, 0.599], ["O", 0.9947, 0.0464, 0.5673], ["Zr", 0.2838, 0.9942, 0.5279], ["O", 0.909, 0.1187, 0.4495], ["Ti", 0.9264, 0.2142, 0.3606], ["Zr", 0.6191, 0.7334, 0.5316], ["O", 0.6174, 0.7832, 0.2986], ["O", 0.7547, 0.0829, 0.3432], ["O", 0.1863, 0.3715, 0.5858], ["Zr", 0.3338, 0.7767, 0.8382], ["O", 0.1591, 0.1756, 0.651], ["O", 0.584, 0.243, 0.4157], ["O", 0.0754, 0.3211, 0.7521], ["Zr", 0.818, 0.9405, 0.3072], ["Ti", 0.4272, 0.5183, 0.7468], ["O", 0.1965, 0.618, 0.8682], ["Ti", 0.0523, 0.8156, 0.7987], ["Ti", 0.3359, 0.9401, 0.3839], ["O", 0.9786, 0.9107, 0.802], ["Zr", 0.7404, 0.6014, 0.4638], ["O", 0.4413, 0.3638, 0.4441], ["O", 0.1994, 0.1803, 0.7733], ["O", 0.8213, 0.294, 0.762], ["O", 0.671, 0.5809, 0.5414], ["O", 0.8259, 0.7922, 0.7067], ["O", 0.4956, 0.8062, 0.7987], ["O", 0.2381, 0.1921, 0.3865], ["Ti", 0.1223, 0.6568, 0.3454], ["O", 0.8937, 0.3259, 0.6612], ["Zr", 0.303, 0.2374, 0.7031], ["O", 0.835, 0.8143, 0.4965], ["O", 0.6406, 0.172, 0.6436], ["O", 0.0583, 0.5374, 0.7613], ["O", 0.955, 0.4083, 0.8589], ["Ti", 0.8315, 0.1952, 0.496], ["O", 0.2242, 0.8984, 0.4465], ["O", 0.7402, 0.8645, 0.3851], ["Ti", 0.9158, 0.8775, 0.5648], ["Ti", 0.4048, 0.2312, 0.3914], ["O", 0.291, 0.6176, 0.5736], ["O", 0.6643, 0.5757, 0.664], ["O", 0.9594, 0.2957, 0.2937], ["O", 0.468, 0.9965, 0.5125], ["O", 0.6039, 0.2756, 0.7253], ["O", 0.3846, 0.0126, 0.6083], ["O", 0.3166, 0.7757, 0.6599], ["O", 0.8196, 0.0894, 0.6817], ["O", 0.9608, 0.0775, 0.3509], ["O", 0.7434, 0.4322, 0.6221], ["Zr", 0.6449, 0.7309, 0.6671], ["O", 0.0198, 0.9852, 0.4379], ["O", 0.2303, 0.8949, 0.8157], ["Zr", 0.8743, 0.6611, 0.6808], ["O", 0.7268, 0.8446, 0.8399], ["O", 0.5465, 0.2983, 0.5357], ["Ti", 0.5481, 0.9215, 0.4657], ["Ti", 0.0771, 0.202, 0.7999], ["Ti", 0.3244, 0.5297, 0.6304], ["O", 0.489, 0.7961, 0.5242], ["O", 0.6822, 0.2615, 0.3207], ["O", 0.8791, 0.818, 0.29], ["O", 0.2837, 0.7347, 0.7581], ["O", 0.7563, 0.4675, 0.4243], ["Ti", 0.8409, 0.9458, 0.443], ["Ti", 0.1575, 0.6393, 0.6997], ["Zr", 0.0286, 0.8249, 0.442], ["O", 0.6039, 0.6509, 0.45], ["Zr", 0.582, 0.4396, 0.6016], ["O", 0.4489, 0.974, 0.8508], ["O", 0.1715, 0.5395, 0.3298], ["O", 0.6999, 0.4258, 0.8289], ["Zr", 0.5467, 0.7001, 0.3788], ["O", 0.0763, 0.8808, 0.5306], ["Zr", 0.393, 0.8321, 0.5846], ["Ti", 0.378, 0.0329, 0.7862], ["O", 0.7559, 0.3031, 0.5058], ["O", 0.5656, 0.592, 0.8839], ["O", 0.2303, 0.8066, 0.5514], ["Ti", 0.5708, 0.7156, 0.8363], ["Zr", 0.9119, 0.4593, 0.4632], ["O", 0.3969, 0.538, 0.3568], ["O", 0.1137, 0.3064, 0.8576], ["O", 0.4548, 0.2615, 0.6467], ["Ti", 0.9091, 0.2434, 0.7226], ["O", 0.4768, 0.0054, 0.7329], ["O", 0.4513, 0.378, 0.7617], ["Ti", 0.1481, 0.1929, 0.578], ["O", 0.033, 0.7633, 0.7282], ["O", 0.1868, 0.245, 0.4912], ["O", 0.06, 0.7838, 0.3624], ["O", 0.9992, 0.6279, 0.2874], ["O", 0.3524, 0.0751, 0.3522], ["Ti", 0.6681, 0.1512, 0.3764], ["O", 0.3228, 0.5198, 0.7968], ["Ti", 0.5762, 0.1932, 0.4891], ["O", 0.8313, 0.0394, 0.2398], ["Ti", 0.896, 0.7013, 0.3273], ["O", 0.3848, 0.1371, 0.4703], ["O", 0.3325, 0.0873, 0.7195], ["O", 0.26, 0.1365, 0.5584], ["Zr", 0.8235, 0.9106, 0.7694], ["O", 0.4473, 0.6525, 0.693], ["Ti", 0.3849, 0.2885, 0.5095], ["O", 0.6601, 0.8646, 0.7217], ["O", 0.277, 0.7963, 0.343], ["Zr", 0.1631, 0.4729, 0.5245], ["O", 0.908, 0.0982, 0.7812], ["O", 0.8261, 0.5022, 0.7245], ["O", 0.0404, 0.6383, 0.645], ["O", 0.924, 0.6466, 0.4911], ["Zr", 0.1409, 0.4696, 0.8191], ["Ti", 0.6687, 0.3878, 0.3528], ["O", 0.5835, 0.6369, 0.7717], ["O", 0.6715, 0.1009, 0.4588], ["Ti", 0.4674, 0.1219, 0.6656], ["O", 0.9186, 0.746, 0.6039], ["Zr", 0.4688, 0.8348, 0.7174], ["O", 0.792, 0.1172, 0.5622], ["O", 0.9862, 0.342, 0.4932], ["O", 0.9567, 0.6643, 0.8326], ["O", 0.444, 0.7211, 0.8897], ["O", 0.5056, 0.997, 0.3944], ["O", 0.8496, 0.7237, 0.4002], ["Ti", 0.712, 0.0733, 0.6292], ["Ti", 0.1083, 0.1699, 0.4256], ["Ti", 0.2368, 0.477, 0.3803], ["O", 0.1015, 0.3088, 0.3879], ["O", 0.8442, 0.2851, 0.4041], ["O", 0.2512, 0.5265, 0.4517], ["O", 0.3519, 0.4199, 0.6784], ["O", 0.5082, 0.3456, 0.3393], ["O", 0.4145, 0.4016, 0.5632], ["O", 0.2011, 0.5302, 0.6745], ["Zr", 0.8804, 0.4877, 0.8038], ["Ti", 0.5628, 0.3281, 0.7871], ["O", 0.7614, 0.5404, 0.3169], ["O", 0.6975, 0.9122, 0.4857], ["Ti", 0.7602, 0.3471, 0.6796], ["O", 0.5617, 0.916, 0.6334], ["O", 0.0452, 0.5481, 0.53], ["O", 0.7513, 0.8313, 0.5953], ["O", 0.4775, 0.7877, 0.416], ["O", 0.452, 0.1816, 0.8217], ["Zr", 0.0455, 0.6975, 0.5654], ["O", 0.0393, 0.5732, 0.4083], ["H", 0.9468, 0.5449, 0.2722], ["H", 0.8485, 0.1246, 0.2456], ["H", 0.5715, 0.7503, 0.2643], ["H", 0.039, 0.3734, 0.2902], ["H", 0.5382, 0.0059, 0.849], ["H", 0.6098, 0.5502, 0.8709], ["H", 0.9096, 0.3192, 0.8656], ["H", 0.3906, 0.6423, 0.9081]]}, "structure_after_r2scan": {"lattice_angstrom": [[12.271, 0.0, 0.0], [-6.135, 10.627, 0.0], [0.0, 0.0, 23.974]], "sites_fractional": [["Mo", 0.1496, 0.624, 0.0698], ["Te", 0.7977, 0.2898, 0.9912], ["Te", 0.7996, 0.2903, 0.1483], ["Mo", 0.2827, 0.9415, 0.07], ["Te", 0.9658, 0.6233, 0.0014], ["Te", 0.9652, 0.6237, 0.1367], ["Mo", 0.1521, 0.1242, 0.0683], ["Te", 0.7983, 0.7897, 0.9912], ["Te", 0.8007, 0.7942, 0.1483], ["Mo", 0.2801, 0.4376, 0.0724], ["Te", 0.9671, 0.1246, 0.0006], ["Te", 0.9706, 0.1267, 0.1344], ["Mo", 0.4652, 0.8071, 0.0707], ["Te", 0.135, 0.4577, 0.9917], ["Te", 0.1298, 0.4571, 0.1492], ["Mo", 0.4664, 0.3088, 0.0707], ["Te", 0.1328, 0.9561, 0.9904], ["Te", 0.1323, 0.9578, 0.1481], ["Mo", 0.651, 0.6241, 0.0714], ["Te", 0.3014, 0.2936, 0.9913], ["Te", 0.2986, 0.2875, 0.1495], ["Mo", 0.7833, 0.9416, 0.0692], ["Te", 0.464, 0.6197, 0.0075], ["Te", 0.4663, 0.6241, 0.1401], ["Mo", 0.6483, 0.124, 0.0702], ["Te", 0.2997, 0.792, 0.992], ["Te", 0.2985, 0.7911, 0.1487], ["Mo", 0.782, 0.4403, 0.0698], ["Te", 0.4658, 0.1257, 0.0022], ["Te", 0.4658, 0.1243, 0.1383], ["Mo", 0.966, 0.8078, 0.0695], ["Te", 0.6329, 0.4582, 0.9918], ["Te", 0.6339, 0.4571, 0.1495], ["Mo", 0.9664, 0.3086, 0.0688], ["Te", 0.6315, 0.9572, 0.9916], ["Te", 0.6324, 0.9573, 0.1481], ["O", 0.5232, 0.6524, 0.5985], ["O", 0.0025, 0.0536, 0.5666], ["Zr", 0.2903, 0.001, 0.5283], ["O", 0.9156, 0.1242, 0.4503], ["Ti", 0.9229, 0.2054, 0.3625], ["Zr", 0.6292, 0.7433, 0.5301], ["O", 0.6077, 0.7767, 0.2964], ["O", 0.7489, 0.0778, 0.3449], ["O", 0.1867, 0.3722, 0.5844], ["Zr", 0.348, 0.7864, 0.8404], ["O", 0.1685, 0.1828, 0.6516], ["O", 0.589, 0.2481, 0.4158], ["O", 0.0869, 0.332, 0.7518], ["Zr", 0.8038, 0.9288, 0.3035], ["Ti", 0.4407, 0.5308, 0.7466], ["O", 0.2095, 0.6271, 0.8672], ["Ti", 0.0627, 0.829, 0.7976], ["Ti", 0.339, 0.9435, 0.3836], ["O", 0.991, 0.9259, 0.7986], ["Zr", 0.7466, 0.609, 0.463], ["O", 0.4473, 0.3691, 0.4444], ["O", 0.2116, 0.1935, 0.773], ["O", 0.8303, 0.3033, 0.7602], ["O", 0.6796, 0.5899, 0.5411], ["O", 0.8351, 0.8036, 0.7044], ["O", 0.5048, 0.8136, 0.7976], ["O", 0.2459, 0.1991, 0.3865], ["Ti", 0.1272, 0.6613, 0.3441], ["O", 0.9045, 0.3368, 0.6601], ["Zr", 0.3144, 0.2494, 0.7033], ["O", 0.8418, 0.8225, 0.4942], ["O", 0.6508, 0.1826, 0.6444], ["O", 0.0687, 0.548, 0.7613], ["O", 0.9655, 0.4202, 0.8576], ["Ti", 0.8379, 0.2014, 0.4949], ["O", 0.2315, 0.9041, 0.447], ["O", 0.7347, 0.8541, 0.3822], ["Ti", 0.9231, 0.8851, 0.5626], ["Ti", 0.4125, 0.2372, 0.3918], ["O", 0.2993, 0.6238, 0.5727], ["O", 0.6719, 0.5848, 0.6637], ["O", 0.959, 0.2854, 0.2953], ["O", 0.4752, 0.0042, 0.5129], ["O", 0.6142, 0.2864, 0.7257], ["O", 0.3942, 0.0229, 0.6086], ["O", 0.3267, 0.7855, 0.6595], ["O", 0.8317, 0.1003, 0.6805], ["O", 0.9413, 0.0555, 0.3583], ["O", 0.7542, 0.4437, 0.6222], ["Zr", 0.6544, 0.7414, 0.6664], ["O", 0.0299, 0.9909, 0.4388], ["O", 0.2393, 0.9084, 0.8141], ["Zr", 0.8833, 0.6712, 0.6803], ["O", 0.7408, 0.8566, 0.8374], ["O", 0.5543, 0.3049, 0.5357], ["Ti", 0.5546, 0.9258, 0.4649], ["Ti", 0.0862, 0.2109, 0.7995], ["Ti", 0.3402, 0.5484, 0.6324], ["O", 0.4998, 0.8063, 0.5248], ["O", 0.688, 0.2659, 0.3211], ["O", 0.88, 0.819, 0.2892], ["O", 0.2939, 0.7472, 0.7587], ["O", 0.7613, 0.4728, 0.4251], ["Ti", 0.8503, 0.9521, 0.4347], ["Ti", 0.1683, 0.652, 0.7012], ["Zr", 0.0356, 0.8291, 0.4422], ["O", 0.6061, 0.6532, 0.4497], ["Zr", 0.5914, 0.4492, 0.6015], ["O", 0.4565, 0.9842, 0.8508], ["O", 0.1676, 0.5374, 0.3294], ["O", 0.7117, 0.437, 0.8281], ["Zr", 0.5426, 0.6981, 0.3788], ["O", 0.0835, 0.8869, 0.5302], ["Zr", 0.403, 0.8433, 0.5846], ["Ti", 0.3881, 0.044, 0.7869], ["O", 0.7617, 0.309, 0.5047], ["O", 0.5763, 0.6024, 0.8818], ["O", 0.2388, 0.8149, 0.5523], ["Ti", 0.5844, 0.7283, 0.8362], ["Zr", 0.9184, 0.4683, 0.4643], ["O", 0.393, 0.535, 0.3571], ["O", 0.1234, 0.3158, 0.8568], ["O", 0.4656, 0.2724, 0.6467], ["Ti", 0.9204, 0.2545, 0.7222], ["O", 0.4869, 0.0168, 0.7322], ["O", 0.4623, 0.3892, 0.7604], ["Ti", 0.1552, 0.2008, 0.579], ["O", 0.0428, 0.7751, 0.7272], ["O", 0.1965, 0.2523, 0.491], ["O", 0.0692, 0.7925, 0.3621], ["O", 0.013, 0.6451, 0.2847], ["O", 0.3596, 0.0811, 0.3524], ["Ti", 0.6696, 0.1539, 0.3763], ["O", 0.3351, 0.5315, 0.7961], ["Ti", 0.5819, 0.198, 0.4892], ["O", 0.8411, 0.0491, 0.2438], ["Ti", 0.9063, 0.7092, 0.3264], ["O", 0.391, 0.1433, 0.4703], ["O", 0.3435, 0.0992, 0.7194], ["O", 0.2678, 0.1439, 0.5586], ["Zr", 0.834, 0.9236, 0.7669], ["O", 0.4562, 0.6642, 0.6924], ["Ti", 0.3922, 0.2945, 0.5104], ["O", 0.6689, 0.8761, 0.7201], ["O", 0.2833, 0.7982, 0.3438], ["Zr", 0.1689, 0.4785, 0.5251], ["O", 0.9171, 0.1114, 0.7795], ["O", 0.8368, 0.5131, 0.7243], ["O", 0.0493, 0.6483, 0.6455], ["O", 0.9296, 0.6522, 0.4917], ["Zr", 0.1519, 0.4781, 0.8195], ["Ti", 0.6779, 0.3945, 0.353], ["O", 0.5968, 0.6514, 0.7688], ["O", 0.6756, 0.1066, 0.4588], ["Ti", 0.477, 0.1317, 0.6663], ["O", 0.9251, 0.753, 0.6027], ["Zr", 0.4784, 0.8468, 0.7174], ["O", 0.7979, 0.1239, 0.5614], ["O", 0.9912, 0.3495, 0.4926], ["O", 0.9667, 0.6781, 0.8318], ["O", 0.4674, 0.743, 0.8899], ["O", 0.5076, 0.0006, 0.3957], ["O", 0.8592, 0.7313, 0.4002], ["Ti", 0.7214, 0.0838, 0.6293], ["Ti", 0.1167, 0.174, 0.4274], ["Ti", 0.2326, 0.4732, 0.3793], ["O", 0.1006, 0.3027, 0.3868], ["O", 0.8473, 0.2835, 0.404], ["O", 0.2476, 0.5269, 0.4497], ["O", 0.3623, 0.4321, 0.6773], ["O", 0.518, 0.3548, 0.341], ["O", 0.4226, 0.4091, 0.5633], ["O", 0.2123, 0.5425, 0.6753], ["Zr", 0.8921, 0.5017, 0.8044], ["Ti", 0.5732, 0.3393, 0.7874], ["O", 0.7731, 0.547, 0.318], ["O", 0.7042, 0.917, 0.4798], ["Ti", 0.7715, 0.3579, 0.6798], ["O", 0.5716, 0.927, 0.6332], ["O", 0.0524, 0.5556, 0.53], ["O", 0.7596, 0.8398, 0.5935], ["O", 0.4777, 0.7893, 0.4165], ["O", 0.4628, 0.1934, 0.822], ["Zr", 0.0537, 0.705, 0.5661], ["O", 0.0389, 0.5785, 0.4068], ["H", 0.9709, 0.5755, 0.259], ["H", 0.8705, 0.1385, 0.2463], ["H", 0.5595, 0.7425, 0.2625], ["H", 0.0284, 0.3711, 0.2917], ["H", 0.546, 0.0261, 0.8569], ["H", 0.6367, 0.5751, 0.8749], ["H", 0.9203, 0.335, 0.8712], ["H", 0.4377, 0.6798, 0.9194]]}, "definitions": "The barrier for holes is the channel's valence edge less the insulator's, and that for electrons is the insulator's conduction edge less the channel's. By our own rule, the glass's valence edge passes over one filled level for every 20 anions, which in oxides usually puts it 0.2 to 0.7 eV under the highest, and with nitrogen can put it further. Its conduction edge passes over up to as many empty levels that are spread over fewer than ten atoms.", "run_times": ["r²SCAN and HSE06 on the channel in our DFT code, 2 runs (3 to 12 atoms): 17 to 235 s each on 16 vCPUs (AMD EPYC, Intel Xeon).", "melt, quench and vibrations of the glass with PET-MAD, 6 runs (105 atoms): 2,243 to 2,755 s each on 4 vCPUs (AMD EPYC).", "r²SCAN relaxation of the glass in our DFT code, 6 runs (105 atoms): 144 to 437 s each on 16 vCPUs (AMD EPYC, Intel Xeon).", "levels of the glass in our DFT code, once with HSE06 and twice with dielectric-dependent PBE0, 6 runs (105 atoms): 324 to 544 s each on 16 vCPUs (AMD EPYC, Intel Xeon).", "melt and quench of the film with PET-MAD, 16 runs (153 atoms): 1,922 to 3,632 s each on 4 vCPUs (AMD EPYC, Intel Xeon).", "relaxation of the sheet on the film with PET-MAD and D3, 16 runs (189 atoms): 472 to 1,123 s each on 4 vCPUs (AMD EPYC).", "r²SCAN+rVV10 relaxation of the stack in our DFT code, 16 runs (189 atoms): 152 to 613 s each on 16 vCPUs (AMD EPYC, Intel Xeon)."]}